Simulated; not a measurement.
{"formula": "Ca2Rh4Ge3Sb", "space_group": "P-4m2", "property": "optical response and colour of a metal", "method": {"name": "r²SCAN", "program": "dft", "known_error": "In our tests on 21 metals, its reflectance near 633 nm missed the measured one by 4 percentage points in the median, but by 19 to 28 in copper, TiN and AuAl₂, and in an earlier test by 38 in VN."}, "notes": ["The spectrum is that of independent particles, without local fields or spin–orbit coupling. The free electrons' damping isn't calculated, but taken as 0.1 eV. The transitions between bands are smeared by 0.1 eV, and their lifetimes, which would smooth peaks and dips, are left out.", "A reflectance is a flat surface's at normal incidence, and the colour is that of its mirror reflection in daylight. They and ε are means over polarisations. The film is free-standing and has that mean ε, and the sunlight is AM1.5G. The sphere is far smaller than the wavelength, and a value for a range is a mean over photon energy.", "The lowest plasmon is taken as the first energy at which ε₁ rises through zero with an ε₂ under 2, or under 5 if that zero is sharp. The strongest peak of energy loss can lie far higher. Over 8 eV ε₁ often grazes zero, so the plasmon can be many eV wide, and another zero could have counted. Its energy hasn't been tested against measurement."], "values": {"unscreened_plasma_energy_of_free_electrons_eV": 3.65, "least_unscreened_plasma_energy_over_polarisations_eV": 2.61, "polarisation_of_plasmon_and_onset": "across c", "lowest_plasmon_eV": 14.9, "interband_onset_eV": null, "reflectance_percent": {"450 nm": 46, "550 nm": 51, "633 nm": 62, "650 nm": 63}, "permittivity_at_633_nm": {"ε1": -8.7, "ε2": 13}, "interband_ε2": {"0.5 eV": 66, "0.75 eV": 48, "1 eV": 30, "1.25 eV": 29, "1.5 eV": 29, "2 eV": 12, "3 eV": 7.5, "5 eV": 7.0}, "plasmonic_quality_−ε1/ε2_at_633_nm": 0.68, "colour_CIELAB": {"L*": 78, "a*": 5, "b*": 8, "C*": 10}, "sunlight_absorbed_by_an_opaque_piece_percent": 40, "daylight_through_a_10_nm_film_percent": 38, "width_of_hyperbolic_range_eV": 0.0, "absorption_of_a_small_sphere_in_water_um2_per_um3": {"400 to 700 nm": 25, "700 to 1350 nm": 5.4}, "mean_interband_ε2_from_800_to_2500_nm": 39}, "structure": {"cell": {"a": 4.275, "c": 10.196}, "sites": [["Ca", "2g", 0, 0.5, 0.243], ["Rh", "1a", 0, 0, 0], ["Rh", "1b", 0.5, 0.5, 0], ["Rh", "2g", 0, 0.5, 0.6379], ["Ge", "1c", 0.5, 0.5, 0.5], ["Ge", "2g", 0, 0.5, 0.8778], ["Sb", "1d", 0, 0, 0.5]], "relaxed_in": "r²SCAN", "starting_structure": "a calculated one from the Alexandria database"}, "ground_state": {"method": "r²SCAN", "program": "dft", "energy_above_hull_meV_per_atom": 89, "magnetic_order": "none"}, "notes_on_the_results": {"notes": ["The free electrons' plasma energy is 3.65 eV (4.1 across c and 2.6 along c). The plasmon is given for light polarised across c, where the crystal conducts best. That polarisation's ε₁ first rises through zero at 3.00 eV, but with an ε₂ of 7.4 that is too damped to count as a plasmon. The lowest zero that is sharp, or has little loss, is the plasmon at 14.90 eV.", "Up to 8 eV, the mean ε₂ of the transitions between bands has a local peak of 7.6 at 5.5 eV. For light polarised across c, the ε₂ of the transitions between bands is already over 1 at 0.3 eV, the lowest energy that is looked at, so no onset is given. A clear window, in which it stays under 1 just above the plasmon, is looked for only where the plasmon lies under 5 eV.", "At 633 nm, by axis, ε is −5.5 + 12i across c and −15 + 14i along c. Depending on the polarisation, it reflects 57% across c and 74% along c, a contrast of 17 points.", "The absorption of a small sphere of it in water has no strong, clear peak between 0.5 and 5 eV, but rises to 51 μm² per μm³ by 5 eV. The sphere's plasmon needs ε₁ near −3.5 and a small ε₂.", "From 6.37 eV to 7.18 eV, ε₁ is negative for one polarisation and positive for another, and that is the widest of several such stretches. But to count as hyperbolic it has to be larger in size than ε₂ in both, and no such range is 0.05 eV wide. Within that stretch it comes nearest at 6.51 eV, where ε is −0.66 + 6.1i across c and 0.51 + 4.3i along c."]}, "run_times": {"this_property": ["r²SCAN single point with independent-particle optics (10 atoms, 294 k-points, 147-point k-mesh for the optics, 161 bands, k·p interpolation between the k-points): 2.7 min on 4 vCPUs (Intel Xeon)."]}}